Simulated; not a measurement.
{"formula": "HgS2O6F2", "space_group": "P-3", "property": "spin–orbit splittings at the band edges", "method": {"name": "r²SCAN with spin–orbit coupling", "program": "dft", "known_error": "In our tests on 11 semiconductors with no atom heavier than tellurium, r²SCAN's split-off energies were typically 5% under the measured ones (in Carrier and Wei, arXiv:cond-mat/0403409), while its gaps are usually too narrow, and its spin splittings have had only one test against measurement (Sakano et al., arXiv:1205.3005)."}, "notes": ["The bands, and so the gap, were made self-consistent with spin–orbit coupling, with no atom moved.", "The crystal has an inversion, which with time reversal keeps every level twofold, so no band's spins are split.", "The remaining notes are on the crystal's structure and ground state.", "The gap in r²SCAN+rVV10 is typically 20 to 30% too narrow, by our tests."], "structure": {"cell": {"a": 5.114, "c": 7.044}, "sites": [["Hg", "1a", 0, 0, 0], ["S", "2d", "1/3", "2/3", 0.244], ["O", "6g", 0.054, 0.3947, 0.1954], ["F", "2d", "1/3", "2/3", 0.4654]], "relaxed_in": "r²SCAN+rVV10", "starting_structure": "a calculated one from the Alexandria database"}, "values": {"r²SCAN_gap_without_the_coupling_eV": 3.55, "r²SCAN_gap_with_the_coupling_eV": 3.51, "valence_top_at": "M", "conduction_bottom_at": "Γ", "valence_spin_splitting_meV": 0, "valence_spin_splitting_coefficient_α_eV_Å": 0, "conduction_spin_splitting_meV": 0, "conduction_spin_splitting_coefficient_α_eV_Å": 0}, "ground_state": {"method": "r²SCAN+rVV10", "program": "dft", "energy_above_hull_meV_per_atom": 0, "magnetic_order": "none"}, "notes_on_the_results": {"notes": ["Without the coupling, neither edge is a threefold level that lies clear of the other bands, so no split-off energy is given."]}, "run_times": {"this_property": ["r²SCAN single point, 2 runs (11 atoms): 6 s (72 k-points) and 11 s (288 k-points) on 4 vCPUs (AMD EPYC).", "r²SCAN single point with band energies, 2 runs (11 atoms, 72 k-points): 7 s (bands at 25 k-points) and 9 s (bands at 68 k-points) on 4 vCPUs (AMD EPYC).", "r²SCAN+SOC single point with band energies (11 atoms, 72 k-points, with a search for the band edges over many further k-points): 7 s on 16 vCPUs (AMD EPYC).", "Together these used 4.1 vCPU-minutes."]}}